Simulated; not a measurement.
{"subject": "Segregation of Ar to the coincidence interface of Mo(110) with TiN(001)", "series": ["Guests at the coincidence interface of Mo(110) with TiN(001), in which the guest changes", "Ar at the interfaces of Mo (bcc), in which the other material or the faces that meet changes"], "method": "Plane-wave PAW r²SCAN, at a cutoff of 510 eV, with no spin–orbit coupling, zero-point energy or entropy. The periodic cell has 150 sites and one guest for every 0.84 nm² of the interface, 8.2 Å from its images. Its size is fixed, and its second interface, whose atoms are held, is 13.4 Å away across the Mo. The learned potential PET-MAD proposed forms at the interface from 70 starts. r²SCAN relaxed 7 of those forms, mostly the likeliest to be lowest. The perfect crystal, in a cell of 128 sites, was searched likewise. The starts had the guest both on sites and in holes, and an atom that it replaces goes to the perfect crystal. A guest beside a vacancy wasn't tried, and a large one may lie lower there. Nor was it tried on the sites of the TiN or inside that, where it may lie lower. Relaxations ran to 0.015 eV/Å, looser than the program's default, on 5 k-points with a Gaussian smearing of 0.25 eV. Each energy is a single point on 30 k-points, at a smearing of 0.15 eV, with a search for lower electronic states, extrapolated to no smearing. In those the program solves a few k-points and interpolates to the rest, which isn't its default, and the search's trials take a coarser mesh. The other cells' meshes are about as dense. The other methods are such single points on r²SCAN's lowest structures, scaled to their own volume of Mo: PBEsol (480 eV, lengths × 0.9932) and RPBE (480 eV, lengths × 1.008). Neighbours are an element's atoms up to 1.25 times as far as its nearest. A segregation energy is a form's energy less that of the guest's lowest form in the perfect crystal, so a negative one means that the interface binds it. Whether the guest would dissolve or precipitate isn't tested.", "known_errors": "In our tests on 6 cases at interfaces, twice the area moved the lowest segregation energy by 0.04 eV on average (8% of the mean size, and at most 0.11 eV), and the change in the work of separation by 0.07 eV on average (8% of the mean size, and at most 0.18 eV). Harder searches on other potentials found a form over 0.05 eV lower, in the bulk or at the interface, in none of 20 random cases, and on the faces in 4 of 20. None of those tests had a compound wire or SiO2. ", "lab_check": "Too few measurements could be compared to pass or fail our segregation energies at interfaces. Against the only one, a loosely measured enthalpy at Al's interface with Al₂O₃, r²SCAN bound the guest too weakly, by 57% of the measured size.", "clean_interface": {"method": "r²SCAN", "surface_cells_of_wire_and_partner": [12, 10], "angle_between_their_shortest_lattice_vectors_deg": 26.2, "wire_strain_percent": 0, "partner_principal_strains_percent": [-1.9, -4.1], "wire_thickness_A": 13.4, "partner_thickness_A": 8.8, "wire_atoms_in_a_full_layer": 12, "wire_atoms_added_at_the_interface": -2, "wires_outer_layers": [{"atoms": 10, "spacing_from_the_partners_first_layer_A": 2.15}], "pairs_across_the_interface": {"Mo-N": {"shortest_A": 2.19, "within_2.7_A": {"pairs_per_nm2": 11.9, "mean_A": 2.21}}, "Mo-Ti": {"shortest_A": 2.7, "within_3.77_A": {"pairs_per_nm2": 47.5, "mean_A": 2.96}}}, "parted_face": "The faces keep the interface's own arrangement or number of atoms, so they aren't both perfect.", "work_of_adhesion_against_a_perfect_face_J_m2": 2.2, "work_of_parting_one_layer_within_the_wire_J_m2": 5.0, "found_by": "learned potentials' searches over translations and the number of the wire's atoms, with the lowest forms relaxed in r²SCAN. The orientation and termination were chosen, and the interface was kept sharp."}, "in_the_perfect_crystal": [{"form": "in place of Mo", "r²SCAN": {"site_without_the_guest": {"neighbours": "14 Mo at a mean 2.91 Å", "Voronoi_volume_A3": 15.6}, "guest_to_neighbours_A": {"Mo": [2.77, 2.77, 2.77, 2.77, 2.78, 2.78, 2.78, 2.78, 3.2, 3.2, 3.2, 3.2, 3.2, 3.2]}, "guest_Voronoi_volume_A3": 16.4, "largest_move_of_the_host_A": 0.05, "guest_Bader_charge_e": -0.3}}], "at_the_interface": [{"form": "in place of Mo, 1.1 Å from the plane", "such_places_per_nm2": 2.37, "r²SCAN": {"site_without_the_guest": {"neighbours": "1 N at a mean 2.19 Å, 7 Mo at a mean 2.89 Å and 4 Ti at a mean 2.94 Å", "Voronoi_volume_A3": 16.6}, "guest_off_that_site_A": 0.42, "guest_to_neighbours_A": {"Mo": [2.47, 2.75, 2.82], "N": [2.58], "Ti": [3.07, 3.15, 3.29, 3.42]}, "guest_Voronoi_volume_A3": 20.1, "largest_move_of_the_host_A": 0.36, "guest_Bader_charge_e": -0.2, "segregation_energy_eV": -3.51}}, {"form": "in place of Mo, 1.1 Å from the plane (the roomiest site)", "such_places_per_nm2": 2.37, "r²SCAN": {"site_without_the_guest": {"Voronoi_volume_A3": 17.2}, "guest_off_that_site_A": 0.52, "guest_to_neighbours_A": {"Mo": [2.48, 2.64, 2.85], "N": [2.59], "Ti": [3.05, 3.17, 3.25, 3.48]}, "guest_Voronoi_volume_A3": 20.3, "largest_move_of_the_host_A": 0.48, "guest_Bader_charge_e": -0.2, "segregation_energy_eV": -3.34}}, {"form": "in place of Mo, 1.0 Å from the plane", "such_places_per_nm2": 2.37, "r²SCAN": {"site_without_the_guest": {"neighbours": "1 N at a mean 2.20 Å, 6 Mo at a mean 2.77 Å and 4 Ti at a mean 2.95 Å", "Voronoi_volume_A3": 15.9}, "guest_off_that_site_A": 0.31, "guest_to_neighbours_A": {"Mo": [2.44, 2.77], "N": [2.55], "Ti": [3.06, 3.06, 3.32, 3.35]}, "guest_Voronoi_volume_A3": 19.8, "largest_move_of_the_host_A": 0.62, "guest_Bader_charge_e": -0.2, "segregation_energy_eV": -3.05}}, {"form": "in place of Mo, 1.1 Å from the plane", "such_places_per_nm2": 2.37, "r²SCAN": {"site_without_the_guest": {"neighbours": "1 N at a mean 2.23 Å, 7 Mo at a mean 2.92 Å and 4 Ti at a mean 2.98 Å", "Voronoi_volume_A3": 16.9}, "guest_off_that_site_A": 0.49, "guest_to_neighbours_A": {"Mo": [2.46, 2.69, 2.95, 3.03], "N": [2.57], "Ti": [3.01, 3.13, 3.27, 3.46]}, "guest_Voronoi_volume_A3": 19.9, "largest_move_of_the_host_A": 0.43, "guest_Bader_charge_e": -0.2, "segregation_energy_eV": -2.88}}, {"form": "in place of Mo, 2.5 Å from the plane", "such_places_per_nm2": 2.37, "r²SCAN": {"site_without_the_guest": {"neighbours": "12 Mo at a mean 2.88 Å", "Voronoi_volume_A3": 16.6}, "guest_off_that_site_A": 0.74, "guest_to_neighbours_A": {"Mo": [2.56, 2.59, 2.86, 2.88, 2.95, 2.99]}, "guest_Voronoi_volume_A3": 20.4, "largest_move_of_the_host_A": 0.59, "guest_Bader_charge_e": -0.21, "segregation_energy_eV": -2.39}}, {"form": "interstitial, 1.1 Å from the plane", "such_places_per_nm2": 1.19, "r²SCAN": {"nearest_site_of_the_clean_cell_A": 2.01, "guest_to_neighbours_A": {"Ti": [2.38], "Mo": [2.61, 2.61, 2.71, 2.72, 2.88, 2.88, 3.24, 3.24], "N": [2.89, 2.89, 2.92, 2.93]}, "guest_Voronoi_volume_A3": 16.0, "largest_move_of_the_host_A": 0.62, "guest_Bader_charge_e": -0.27, "segregation_energy_eV": -1.96}}, {"form": "in place of Mo, 2.6 Å from the plane (the tightest site)", "such_places_per_nm2": 2.37, "r²SCAN": {"site_without_the_guest": {"neighbours": "12 Mo at a mean 2.86 Å", "Voronoi_volume_A3": 15.7}, "guest_off_that_site_A": 0.83, "guest_to_neighbours_A": {"Mo": [2.42, 2.58, 2.73, 2.75, 2.98]}, "guest_Voronoi_volume_A3": 19.4, "largest_move_of_the_host_A": 0.95, "guest_Bader_charge_e": -0.25, "segregation_energy_eV": -1.09}}], "lowest_form": {"segregation_energy_eV": {"r²SCAN": -3.51, "PBEsol": -3.02, "RPBE": -3.27}, "agreement": "The methods agree on the sign. In r²SCAN, PBEsol and RPBE the interface binds the guest. They span 0.49 eV, or 14% of the largest."}, "cohesion": {"method": "The cell is parted between its two materials by 13 Å of vacuum, with a dipole correction, and relaxed. The change in the work of separation is the guest's energy on the faces less that in its lowest form at the interface (Rice and Wang's measure), so a positive one strengthens it and a negative one embrittles it. This is ideal brittle parting, with no plasticity, and it matters only as far as the guest gathers there. r²SCAN relaxed 7 of the potential's forms on the faces. Some places that would also draw an added Mo atom out of the perfect crystal aren't counted for an added guest. The two materials stay joined at the cell's second interface.", "lab_check": "This sort missed its lab check, of the sign of a guest's effect on adhesion. With the guest in the lowest form that counted on either face, r²SCAN (in some cases r²SCAN+rVV10) had the right sign in 12 of 13 cases where it lowers a measured adhesion, and in 6 of 11 where it raises one (3 of 11 before we found values on oxides' faces unsound, and stopped counting them). With the guest kept on the wire's face those were 9 of 13 and 9 of 11. Most of the measurements are loose, and a bare face can be far more reactive than a real one.", "doubts": ["Some of these results are doubtful; see the notes after them."], "with_the_guest_on_the_face_of_the_wire": {"form": "added, 2.4 Å beyond the outermost plane of the face of Mo", "r²SCAN": {"guest_to_neighbours_A": {"Mo": [2.94]}, "largest_move_of_the_host_A": 0.03, "guest_Bader_charge_e": -0.03, "change_in_work_function_eV": -0.25, "segregation_energy_eV": -8.66}, "change_in_work_of_separation_eV_per_guest": {"r²SCAN": -5.14, "PBEsol": -4.91, "RPBE": -5.09}, "at_this_coverage": {"r²SCAN": {"J_m2": -0.98, "percent_of_the_clean_work": -32.9}}, "agreement": "The methods agree on the sign. In r²SCAN, PBEsol and RPBE it lowers the work of separation of the interface. They span 0.23 eV, or 4% of the largest."}, "with_the_guest_on_the_face_of_the_other_material": {"form": "added, 3.2 Å beyond the outermost plane of the face of TiN", "r²SCAN": {"guest_to_neighbours_A": {"Ti": [3.38], "N": [3.79, 3.79, 3.79, 3.8]}, "largest_move_of_the_host_A": 0.01, "guest_Bader_charge_e": -0.02, "change_in_work_function_eV": -0.07, "segregation_energy_eV": -8.58}, "change_in_work_of_separation_eV_per_guest": {"r²SCAN": -5.07, "PBEsol": -4.83, "RPBE": -5.13}, "at_this_coverage": {"r²SCAN": {"J_m2": -0.96, "percent_of_the_clean_work": -32.5}}, "agreement": "The methods agree on the sign. In r²SCAN, PBEsol and RPBE it lowers the work of this parting, which isn't the easiest. They span 0.30 eV, or 6% of the largest."}, "notes_on_the_results": {"doubts": ["Relaxed again without the guest, the host of the form on the Mo ends in another form, 1.51 eV below the clean parted cell in r²SCAN. The guest's energies there count from that host. If it takes that form only once the guest has gone, they're too high by as much.", "So its faces are metastable, and the value of a guest that disturbs them is unsure by up to about 1.6 eV."]}}, "structure": {"about": "The lowest form at the interface, relaxed in r²SCAN, in Å, from the guest outwards. The interface is normal to z.", "cell": [[8.186, 0.0, 0.0], [1.819, 10.29, 0.0], [0.0, 0.0, 22.202]], "atoms": "Ar 0.00 0.00 0.00; Mo -1.07 0.69 -2.11; N -0.09 -0.21 2.57; Mo 1.80 0.66 -1.97; Mo -0.11 -2.08 -1.91; Ti -0.14 1.84 2.45; Mo -1.98 -2.40 0.47; Ti 1.95 -0.21 2.46; Mo 2.34 2.16 0.20; Ti -2.13 -0.21 2.50; Mo -2.63 2.01 0.25; Ti -0.02 -2.25 2.57; Mo 1.99 -2.81 0.32; N 1.91 1.85 2.35; N -2.19 1.84 2.40; Mo 2.67 -1.90 -1.93; Mo 0.86 3.26 -1.86; N 1.99 -2.26 2.45; Mo -0.42 3.90 0.34; Mo -2.87 -1.94 -1.93; Mo 3.93 -0.54 0.27; N -2.07 -2.26 2.57; Mo -1.88 3.23 -1.93; Mo -3.73 0.67 -1.92; Mo 0.83 -0.69 -4.14; Mo -0.20 -4.36 0.40; Mo -0.11 1.92 -4.16; Mo -1.90 -0.64 -4.16; N -0.18 3.90 2.50; Ti -0.08 -0.19 4.66; N 4.00 -0.21 2.47; N -0.13 1.86 4.54; Ti 1.88 3.91 2.44; Mo 0.89 -4.49 -1.96; Ti 3.95 1.84 2.44; N 1.97 -0.20 4.59; N 0.01 -4.34 2.54; N -2.14 -0.19 4.59; Ti -2.22 3.94 2.46; N -0.03 -2.26 4.66; Mo 3.57 3.21 -1.98; Mo -1.93 -4.51 -1.86; Mo 2.62 1.91 -4.15; Ti 1.92 1.86 4.55; Mo -1.00 -3.22 -4.10; Ti -4.14 -2.25 2.53; Ti -2.18 1.86 4.55; Ti 2.06 -4.31 2.53; Mo -2.83 1.94 -4.18; Ti -2.03 -4.34 2.57; Mo 3.54 -0.66 -4.16; Ti 2.01 -2.25 4.62; Mo 1.72 -3.23 -4.16; Ti -2.08 -2.25 4.64; Mo -3.83 -4.02 0.41; Mo 4.16 4.23 0.30; Ti -0.17 3.91 4.60; Ti 4.00 -0.19 4.59; N 3.93 3.94 2.50; Mo -0.99 4.50 -4.14; N 1.88 3.91 4.58; N 3.97 1.86 4.58; Ti 0.01 -4.33 4.64; Mo 1.72 4.49 -4.16; Mo -3.72 -3.22 -4.17; N -2.22 3.92 4.62; N -4.07 -4.30 2.58; Mo -1.00 0.62 -6.38; N -4.13 -2.25 4.65; Mo 1.70 0.62 -6.37; Mo -0.11 -1.95 -6.37; N 2.06 -4.31 4.65; N -2.03 -4.31 4.67; N -0.07 -0.19 6.77; Mo -4.67 -4.54 -1.97; Ti -0.12 1.87 6.72; Ti -2.13 -0.18 6.74; Ti 1.98 -0.18 6.79; Mo 2.63 -1.95 -6.37; Ti -0.02 -2.24 6.81; Mo 0.81 3.20 -6.38; Ti 3.93 3.92 4.61; Mo -2.82 -1.97 -6.37; N 1.93 1.87 6.73; N -2.17 1.87 6.74; Mo -1.90 3.19 -6.39; Mo -3.73 0.62 -6.37; N 2.02 -2.24 6.81; N -2.08 -2.25 6.79; Ti -4.08 -4.31 4.67; Mo 4.46 4.48 -4.18; N -0.17 3.92 6.74; Mo 0.79 -4.52 -6.36; N 4.01 -0.18 6.77; Mo 3.52 3.20 -6.37; Ti 1.89 3.91 6.75; N 0.02 -4.31 6.79; Mo -1.92 -4.53 -6.38; Ti 3.97 1.87 6.77; Ti -2.22 3.92 6.80; Ti -4.13 -2.24 6.80; Ti 2.07 -4.32 6.80; Ti -2.04 -4.31 6.82; Mo 0.80 -0.71 -8.61; N 3.93 3.92 6.78; Mo -1.90 -0.68 -8.62; Mo -0.11 1.89 -8.66; Ti -0.06 -0.13 8.87; N -0.12 1.88 8.74; N -4.08 -4.31 6.82; N -2.11 -0.18 8.80; Mo -4.65 -4.53 -6.36; Mo 2.61 1.85 -8.57; N 1.95 -0.13 8.96; Mo -2.83 1.93 -8.56; N -0.04 -2.21 8.99; Mo 3.52 -0.66 -8.55; Mo -1.02 -3.25 -8.63; Mo 1.68 -3.25 -8.57; Ti 1.96 1.94 8.91; Ti -2.20 1.82 8.91; Ti -2.05 -2.22 8.91; Ti 1.98 -2.27 8.97; Ti -0.17 3.88 8.87; Mo -1.02 4.49 -8.61; N 1.88 3.93 8.80; Ti 3.99 -0.23 9.01; Mo 1.68 4.47 -8.62; Mo -3.71 -3.26 -8.57; Ti 0.00 -4.32 8.91; N 3.98 1.88 8.92; N -2.19 3.88 8.96; N -4.11 -2.23 9.00; N -2.02 -4.33 8.99; N 2.06 -4.30 9.00; Mo 4.44 4.44 -8.55; Ti 3.97 3.99 9.01; Ti -4.03 -4.27 8.97; Mo -1.05 0.60 -10.73; Mo 1.68 0.48 -10.90; Mo 2.68 -1.97 -10.64; Mo -0.11 -2.04 -11.01; Mo 0.82 3.16 -10.73; Mo -2.92 -1.97 -10.71; Mo -3.70 0.66 -10.69; Mo -1.91 3.28 -10.90; Mo 3.47 3.09 -10.69; Mo 0.86 -4.56 -10.71; Mo -1.94 -4.49 -11.01; Mo -4.73 -4.57 -10.64"}, "run_times": ["relaxations with the learned potential PET-MAD, which propose the guest's sites, 3 runs (128 to 150 atoms): 139 to 513 s each on 16 vCPUs (AMD EPYC).", "r²SCAN relaxation, 18 runs (128 to 151 atoms): 151 to 1,042 s each on 8 vCPUs (AMD EPYC, AMD EPYC 9755, Intel Xeon).", "r²SCAN single point, with a search for lower electronic states, in the DFT code, 2 runs (128 to 150 atoms): 35 to 75 s each on one H200.", "r²SCAN single point, with a search for lower electronic states, in the DFT code, 9 runs (128 to 151 atoms): 575 to 1,436 s each on 16 vCPUs (AMD EPYC, AMD EPYC 9755, Intel Xeon).", "PBEsol stresses of the perfect crystal, for its lattice, in the DFT code (1 atoms): 5 s on 16 vCPUs (AMD EPYC).", "PBEsol single point, with a search for lower electronic states, in the DFT code, 2 runs (128 atoms): 269 to 293 s each on 16 vCPUs (AMD EPYC).", "RPBE stresses of the perfect crystal, for its lattice, in the DFT code (1 atoms): 4 s on 16 vCPUs (AMD EPYC).", "RPBE single point, with a search for lower electronic states, in the DFT code, 2 runs (128 atoms): 164 to 195 s each on 16 vCPUs (AMD EPYC).", "PBEsol single point, with a search for lower electronic states, in the DFT code, 5 runs (150 to 151 atoms): 30 to 41 s each on one H100.", "PBEsol single point, with a search for lower electronic states, in the DFT code, 2 runs (150 atoms): 24 to 35 s each on one H200.", "RPBE single point, with a search for lower electronic states, in the DFT code, 5 runs (150 to 151 atoms): 26 to 50 s each on one H100.", "RPBE single point, with a search for lower electronic states, in the DFT code, 2 runs (150 atoms): 24 to 41 s each on one H200.", "r²SCAN relaxation (150 atoms): 21 s on one H200.", "r²SCAN relaxation, 9 runs (150 to 151 atoms): 18 to 59 s each on one H100.", "r²SCAN single point, with a search for lower electronic states, in the DFT code, 4 runs (150 to 151 atoms): 70 to 77 s each on one H100."]}